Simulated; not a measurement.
{"formula": "Ni6Sn2P", "space_group": "P-62m", "property": "electric field gradients and quadrupole couplings", "method": {"name": "r²SCAN", "program": "our DFT code", "known_error": "In our tests on 74 crystals, 83 quadrupole couplings of various elements lay typically 10% from the measured ones, and within 25% four times in five, though small ones can be far off."}, "notes": ["The gradients are for atoms at rest. Vzz is the tensor's principal value of largest size. A coupling is the size of eQVzz/h, for the isotope's tabulated quadrupole moment Q (Stone, IAEA, INDC(NDS)-0833, 2021). A site's number counts its element's sites in the structure's order.", "Spin–orbit coupling is left out, which can move the gradients at and beside Sn. In our tests it moved some heavy elements' by next to nothing, and Bi's in Bi₂Se₃ by over half."], "caution": "Some of these results are doubtful; see the notes after them.", "values": {"sites": {"Ni1": {"Vzz_1e21_V_per_m2": -4.3, "asymmetry": 0.1, "Vzz_axis": "at right angles to c", "isotope": "61Ni", "quadrupole_coupling_size_MHz": 16.8, "highest_NQR_line_MHz": 8.43}, "Ni2": {"Vzz_1e21_V_per_m2": 1.41, "asymmetry": 0.03, "Vzz_axis": "at right angles to c (towards a neighbouring P)", "isotope": "61Ni", "quadrupole_coupling_size_MHz": 5.54, "highest_NQR_line_MHz": 2.77}, "Sn": {"Vzz_1e21_V_per_m2": 11.8, "asymmetry": 0.0}, "P": {"Vzz_1e21_V_per_m2": -0.74, "asymmetry": 0.0}}}, "structure": {"cell": {"a": 6.438, "c": 3.278}, "sites": [["Ni", "3f", 0.2336, 0, 0], ["Ni", "3g", 0.6432, 0, 0.5], ["Sn", "2c", "1/3", "2/3", 0], ["P", "1b", 0, 0, 0.5]], "relaxed_in": "r²SCAN", "starting_structure": "a guess, made by putting other elements into another crystal's structure, and relaxing or resizing it with learned potentials"}, "ground_state": {"method": "r²SCAN", "program": "our DFT code", "energy_above_hull_meV_per_atom": 73, "magnetic_order": "none"}, "notes_on_the_results": {"notes": ["By Löwdin's projections, Ni1's d orbitals hold 8.95 electrons, and dxy + dx²−y² − (dxz + dyz)/2 − dz² is −0.07, with z along the axis of Vzz; Ni2's d orbitals hold 8.97 electrons, and dxy + dx²−y² − (dxz + dyz)/2 − dz² is +0.05, with z along the axis of Vzz. These counts move charge from anions to cations, so they compare only between sites with like neighbours, and to about 0.03 electron. A positive imbalance makes Vzz more positive, but uneven p orbitals, which aren't counted, often outweigh it.", "The gradient at Ni1 and Ni2 is less sure than the known error says. In our repeats of gradients over 0.3 × 10²¹ V/m² that passed our other checks, our DFT code's and VASP's sizes differed by over a quarter at 17 of 48 sites of Ni and 12 of 44 of Ir, against 4% of all others.", "At Sn and P, a coarser mesh of k-points may change the gradient by up to a quarter, or by 0.04 × 10²¹ V/m² where it is small."]}, "run_times": {"this_property": ["Our DFT code, r²SCAN single point with electric field gradients (9 atoms, 4,225 k-points): 17 s on 16 vCPUs (AMD EPYC).", "Our DFT code, r²SCAN single point with electric field gradients (9 atoms, 1,900 k-points): 1.8 min on 4 vCPUs (Intel Xeon).", "Our DFT code, r²SCAN single point (9 atoms, 960 k-points): 66 s on 4 vCPUs (Intel Xeon).", "Together these used 16 vCPU-minutes."]}}